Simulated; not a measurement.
{"formula": "Mg2Cu2SbAs", "space_group": "Pm", "property": "relaxed structure and formation energy", "method": {"name": "r²SCAN", "program": "dft", "known_error": "On compounds other than oxides and halides in our tests, it missed measured formation enthalpies by 0.06 eV per atom and volumes by 1.6% on average. Its competing phases and elements may have used any of our builds. Put on one zero, their energies agreed within 0.13 meV per atom in nine of ten, but about one magnetic run in fifty ended in another state."}, "notes": ["A learned potential took the relaxation's first steps, and DFT finished it. No distortion of lower symmetry was looked for, except any that an order of spins or orbitals brings, so the crystal may be unstable against one.", "The values with spin–orbit coupling rest on a further run, with no atom moved. All the others leave it out.", "The hull is built from a list of measured and predicted phases of these elements, in the same method. Most of those were relaxed by a learned potential and then loosely by DFT, which in a few left the potential's cell as it was.", "In our tests the cohesive energies of 22 transition metals missed by 0.4 eV per atom on average, and a compound carries its elements' errors in proportion.", "The states at the Fermi level are averaged over about 0.1 eV.", "A label such as Mg1 counts that element's sites, in the structure's order.", "Our list of phases has no other structure of this formula, so none was compared."], "structure": {"cell": {"a": 10.445, "b": 4.276, "c": 10.448, "beta": 109.52}, "sites": [["Mg", "1a", 0, 0, 0], ["Mg", "1a", 0.2394, 0, 0.74], ["Mg", "1a", 0.485, 0, 0.4894], ["Mg", "1a", 0.7315, 0, 0.2488], ["Mg", "1b", 0.1212, 0.5, 0.3703], ["Mg", "1b", 0.3635, 0.5, 0.1231], ["Mg", "1b", 0.6056, 0.5, 0.8607], ["Mg", "1b", 0.8666, 0.5, 0.626], ["Cu", "1a", 0.2421, 0, 0.492], ["Cu", "1a", 0.4846, 0, 0.2462], ["Cu", "1a", 0.7389, 0, 0.994], ["Cu", "1a", 0.9962, 0, 0.7535], ["Cu", "1b", 0.1206, 0.5, 0.1225], ["Cu", "1b", 0.3547, 0.5, 0.8636], ["Cu", "1b", 0.6072, 0.5, 0.6096], ["Cu", "1b", 0.858, 0.5, 0.372], ["Sb", "1a", 0.4845, 0, 0.9919], ["Sb", "1a", 0.7371, 0, 0.7414], ["Sb", "1a", 0.9892, 0, 0.4969], ["Sb", "1b", 0.8651, 0.5, 0.1211], ["As", "1a", 0.2425, 0, 0.2464], ["As", "1b", 0.1163, 0.5, 0.874], ["As", "1b", 0.3617, 0.5, 0.6148], ["As", "1b", 0.6089, 0.5, 0.3678]], "relaxed_in": "r²SCAN", "before_relaxation": {"source": "a calculated one from the Open Quantum Materials Database", "space_group": "Pm", "cell": {"a": 10.534, "b": 4.306, "c": 10.539, "beta": 109.58}, "sites": [["Mg", "1a", 0, 0, 0], ["Mg", "1a", 0.2386, 0, 0.7427], ["Mg", "1a", 0.4844, 0, 0.492], ["Mg", "1a", 0.7309, 0, 0.251], ["Mg", "1b", 0.1231, 0.5, 0.3715], ["Mg", "1b", 0.3633, 0.5, 0.126], ["Mg", "1b", 0.605, 0.5, 0.8629], ["Mg", "1b", 0.864, 0.5, 0.6253], ["Cu", "1a", 0.2424, 0, 0.4953], ["Cu", "1a", 0.4843, 0, 0.2491], ["Cu", "1a", 0.7391, 0, 0.9961], ["Cu", "1a", 0.9947, 0, 0.7532], ["Cu", "1b", 0.1199, 0.5, 0.1231], ["Cu", "1b", 0.3542, 0.5, 0.8666], ["Cu", "1b", 0.606, 0.5, 0.6118], ["Cu", "1b", 0.8589, 0.5, 0.3731], ["Sb", "1a", 0.4848, 0, 0.9947], ["Sb", "1a", 0.7367, 0, 0.7435], ["Sb", "1a", 0.9894, 0, 0.4978], ["Sb", "1b", 0.8652, 0.5, 0.1229], ["As", "1a", 0.2419, 0, 0.2483], ["As", "1b", 0.1153, 0.5, 0.8748], ["As", "1b", 0.3616, 0.5, 0.6179], ["As", "1b", 0.6089, 0.5, 0.37]]}}, "values": {"formation_energy_eV_per_atom": -0.35, "energy_above_hull_meV_per_atom": 65, "cohesive_energy_eV_per_atom": 3.12, "band_gap_eV": 0.0, "states_at_fermi_level_per_eV_per_atom": 0.07, "unenhanced_sommerfeld_coefficient_mJ_per_K2_per_mol_of_atoms": 0.16, "density_g_per_cm3": 5.62, "volume_Å3_per_atom": 18.33, "magnetic_order": "none", "formation_energy_with_spin_orbit_eV_per_atom": -0.349, "band_gap_with_spin_orbit_eV": 0.0, "states_at_fermi_level_with_spin_orbit_per_eV_per_atom": 0.07, "dimensions_of_bonding": 3, "is_polar": true, "nearest_neighbours_Å": {"Cu–As": 2.53, "Mg–Cu": 2.54, "Cu–Sb": 2.63}, "neighbours": {"Mg1 and Mg5": "4 Cu at 2.56 to 2.76 Å, 3 As at 2.92 to 2.99 Å and 3 Sb at 3.05 to 3.14 Å", "Mg2 and Mg6": "4 Cu at 2.54 to 2.68 Å, 2 Sb at 2.97 to 3.03 Å and 4 As at 2.95 to 3.06 Å", "Mg3": "4 Cu (1 at 2.54, 1 at 2.55 and 2 at 2.59 Å), 5 As (1 at 2.93, 2 at 2.99 and 2 at 3.01 Å) and 1 Sb at 3.04 Å", "Mg4 and Mg8": "4 Cu at 2.57 to 2.69 Å, 2 As at 2.97 to 3.11 Å and 4 Sb at 2.99 to 3.09 Å", "Mg7": "4 Cu (2 at 2.63 and 2 at 2.67 Å), 1 As at 2.95 Å and 5 Sb (4 at 3.03 and 1 at 3.13 Å)", "Cu1, Cu2 and Cu5": "4 Mg at 2.54 to 2.60 Å, 3 As at 2.53 to 2.60 Å and 1 Sb at 2.66 Å", "Cu3": "4 Sb (3 at 2.63 and 1 at 2.65 Å) and 4 Mg (2 at 2.67, 1 at 2.69 and 1 at 2.71 Å)", "Cu4, Cu6 and Cu7": "4 Mg at 2.56 to 2.68 Å, 2 As at 2.53 to 2.63 Å and 2 Sb at 2.64 to 2.67 Å", "Cu8": "1 As at 2.59 Å, 4 Mg (3 at 2.62 and 1 at 2.76 Å) and 3 Sb (2 at 2.64 and 1 at 2.65 Å)", "Sb1, Sb2, Sb3 and Sb4": "4 Cu at 2.63 to 2.67 Å and 6 Mg at 2.97 to 3.14 Å", "As1, As2 and As4": "4 Cu at 2.53 to 2.60 Å and 6 Mg at 2.93 to 3.11 Å", "As3": "4 Cu (1 at 2.58, 2 at 2.59 and 1 at 2.63 Å) and 6 Mg at 2.92 to 3.01 Å"}, "lowest_mixture_of_other_formulas": [{"formula": "Mg3As2", "space_group": "Ia-3", "share_of_atoms": 0.417, "formation_energy_eV_per_atom": -0.794, "structure_is_from": "the Materials Project"}, {"formula": "MgCuSb", "space_group": "F-43m", "share_of_atoms": 0.25, "formation_energy_eV_per_atom": -0.337, "structure_is_from": "the Materials Project"}, {"formula": "Cu", "share_of_atoms": 0.25}, {"formula": "Sb", "share_of_atoms": 0.083}], "energy_above_that_mixture_meV_per_atom": 65}, "notes_on_the_results": {"notes": ["Through its 1 to 5 As, each Mg shares faces with 0 to 2 Cu, edges with 0 to 8 Mg and 0 to 4 Cu, and corners with 5 to 12 Mg (Mg–As–Mg 89 to 180°) and 4 to 10 Cu. Through their 1 to 3 As, Cu1, Cu2 and Cu4 to Cu8 each share a face with 0 to 1 Mg, edges with 0 to 3 Mg, and corners with 6 to 9 Mg and 3 to 9 Cu (Cu–As–Cu 108 to 112°). That count leaves out Sb.", "The formation energy is relative to hcp Mg, fcc Cu, rhombohedral Sb and black As (not its usual form).", "No lower state came from starting with parallel spins.", "It has no gap, as the valence and conduction bands overlap, by at least 0.37 eV.", "With spin–orbit coupling it has no gap, as the valence and conduction bands overlap by at least 0.46 eV. Without it there is none, as they overlap by at least 0.37 eV. The two overlaps come from different k-points, so a change in them needn't all be the coupling's."]}, "run_times": {"relaxation_and_ground_state": ["The learned potential PET-MAD, first guess at the structure, which DFT may not use (24 atoms): 13 s on 4 vCPUs (AMD EPYC).", "r²SCAN single point, 5 runs (24 atoms): from 23 s (24 k-points, spin-polarised) to 1.8 min (192 k-points) on 16 vCPUs (Intel Xeon), summing to 3.9 min.", "r²SCAN relaxation (24 atoms, 84 k-points, 4 steps): 62 s on 16 vCPUs (Intel Xeon).", "r²SCAN single point with band energies, 2 runs (24 atoms, 120 k-points): 59 s (bands at 10 k-points) and 2.5 min (bands at 162 k-points) on 16 vCPUs (Intel Xeon).", "r²SCAN single point with density of states (24 atoms, 48 k-points, 384-point k-mesh for the density of states): 58 s on 16 vCPUs (Intel Xeon).", "r²SCAN+SOC single point with density of states (24 atoms, 48 k-points, 384-point k-mesh for the density of states): 2.5 min on 16 vCPUs (Intel Xeon).", "r²SCAN+SOC single point with band energies (24 atoms, 48 k-points, bands at 14 k-points): 2.5 min on 16 vCPUs (Intel Xeon).", "Together these used 3.8 vCPU-hours."]}}